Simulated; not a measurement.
{"formula": "SrHf3N4", "space_group": "P6_3/mmc", "property": "optical response and colour of a metal", "method": {"name": "r²SCAN", "program": "dft", "known_error": "In our tests on 21 metals, its reflectance near 633 nm missed the measured one by 4 percentage points in the median, but by 19 to 28 in copper, TiN and AuAl₂, and in an earlier test by 38 in VN."}, "notes": ["The spectrum is that of independent particles, without local fields or spin–orbit coupling. The free electrons' damping isn't calculated, but taken as 0.1 eV. The transitions between bands are smeared by 0.1 eV, and their lifetimes, which would smooth peaks and dips, are left out.", "A reflectance is a flat surface's at normal incidence, and the colour is that of its mirror reflection in daylight. They and ε are means over polarisations. The film is free-standing and has that mean ε, and the sunlight is AM1.5G. The sphere is far smaller than the wavelength, and a value for a range is a mean over photon energy. The dip is the lowest clear local minimum from 390 to 750 nm, and its place is only rough.", "The lowest plasmon is taken as the first energy at which ε₁ rises through zero with an ε₂ under 2, or under 5 if that zero is sharp. The strongest peak of energy loss can lie far higher."], "values": {"unscreened_plasma_energy_of_free_electrons_eV": 4.7, "least_unscreened_plasma_energy_over_polarisations_eV": 4.19, "polarisation_of_plasmon_and_onset": "across c", "lowest_plasmon_eV": 2.41, "interband_onset_eV": null, "width_of_clear_window_above_plasmon_eV": 0.42, "reflectance_percent": {"450 nm": 9, "550 nm": 68, "633 nm": 83, "650 nm": 82}, "permittivity_at_633_nm": {"ε1": -7.3, "ε2": 2.7}, "dip_in_reflectance": {"wavelength_nm": 450, "reflectance_percent": 9}, "interband_ε2": {"0.5 eV": 11, "0.75 eV": 5.7, "1 eV": 28, "1.25 eV": 16, "1.5 eV": 11, "2 eV": 2.0, "3 eV": 2.5, "5 eV": 4.6}, "plasmonic_quality_−ε1/ε2_at_633_nm": 2.7, "colour_CIELAB": {"L*": 83, "a*": 6, "b*": 70, "C*": 70}, "sunlight_absorbed_by_an_opaque_piece_percent": 37, "daylight_through_a_10_nm_film_percent": 82, "width_of_hyperbolic_range_eV": 0.15, "absorption_of_a_small_sphere_in_water_um2_per_um3": {"400 to 700 nm": 39, "700 to 1350 nm": 7.1}, "mean_interband_ε2_from_800_to_2500_nm": 14}, "structure": {"cell": {"a": 3.255, "c": 22.298}, "sites": [["Sr", "2c", "1/3", "2/3", 0.25], ["Hf", "2a", 0, 0, 0], ["Hf", "4f", "1/3", "2/3", 0.6179], ["N", "4e", 0, 0, 0.1689], ["N", "4f", "1/3", "2/3", 0.0582]], "relaxed_in": "r²SCAN", "starting_structure": "a calculated one from the Alexandria database"}, "ground_state": {"method": "r²SCAN", "program": "dft", "energy_above_hull_meV_per_atom": 14, "magnetic_order": "none"}, "notes_on_the_results": {"notes": ["The free electrons' plasma energy is 4.70 eV (4.9 across c and 4.2 along c). The plasmon is given for light polarised across c, where the crystal conducts best. With the transitions between bands, the lowest plasmon lies at 2.41 eV, where that polarisation's ε₁ rises through zero and ε₂, with the free electrons' part, is 0.61. By axis, the lowest plasmons are: 2.41 eV across c and 2.70 eV (a zero at 0.64 eV is too damped) along c.", "Up to 8 eV, the mean ε₂ of the transitions between bands has local peaks of 28 at 1.0 eV and 2.7 at 3.1 eV. For light polarised across c, the ε₂ of the transitions between bands is already over 1 at 0.3 eV, the lowest energy that is looked at, so no onset is given. But it falls under 1 higher up. Counting only energies below 5 eV, it stays there longest from 1.96 eV, and that stretch ends at 2.83 eV. It stays under 1 from the plasmon up to 2.83 eV, which is a clear window of 0.42 eV.", "At 633 nm, by axis, ε is −6.6 + 1.3i across c and −8.8 + 5.5i along c. Depending on the polarisation, it reflects 88% across c and 73% along c, a contrast of 15 points.", "Between 0.5 and 5 eV, a small sphere of it in water absorbs with its most prominent peak at 2.11 eV, where its cross-section for each volume is 207 μm² per μm³ and ε is −3.4 + 0.76i for the polarisation that absorbs most. The sphere's plasmon needs ε₁ near −3.5 and a small ε₂.", "From 0.69 eV to 0.84 eV the crystal is hyperbolic: ε₁ is negative for one polarisation and positive for another, and in both larger in size than ε₂. The loss matters least at 0.76 eV, where ε is −52 + 9.2i across c and 28 + 15i along c. Its lower end is set by the positive ε₁, and just beyond it ε is 8.0 + 8.6i along c. Its upper end is set by the positive ε₁, and just beyond it ε is 43 + 44i along c."]}, "run_times": {"this_property": ["r²SCAN single point with independent-particle optics (16 atoms, 338 k-points, 215 bands, k·p interpolation between the k-points): 1.9 min on 4 vCPUs (AMD EPYC 9R45)."]}}